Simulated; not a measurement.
{"formula": "CaLa2MgIr", "space_group": "P4/mmm", "property": "electric field gradients and quadrupole couplings", "method": {"name": "r²SCAN", "program": "dft", "known_error": "These runs use's own PAW data, which differ from the ground state's."}, "notes": ["The gradients are for atoms at rest. Vzz is the tensor's principal value of largest size. A coupling is the size of eQVzz/h, for the isotope's tabulated quadrupole moment Q (Stone, IAEA, INDC(NDS)-0833, 2021).", "Spin–orbit coupling is left out, which can move the gradients at and beside Ir. In our tests it moved some heavy elements' by next to nothing, and Bi's in Bi₂Se₃ by over half."], "caution": "Some of these results are doubtful; see the notes after them.", "values": {"sites": {"Ca": {"Vzz_1e21_V_per_m2": -1.26, "asymmetry": 0.0, "isotope": "43Ca", "quadrupole_coupling_size_MHz": 1.24, "highest_NQR_line_MHz": 0.265}, "La": {"Vzz_1e21_V_per_m2": -6.32, "asymmetry": 0.5, "isotope": "139La", "quadrupole_coupling_size_MHz": 31.5, "highest_NQR_line_MHz": 6.56}, "Mg": {"Vzz_1e21_V_per_m2": -4.13, "asymmetry": 0.0, "isotope": "25Mg", "quadrupole_coupling_size_MHz": 19.9, "highest_NQR_line_MHz": 5.97}, "Ir": {"Vzz_1e21_V_per_m2": -52.9, "asymmetry": 0.0, "Vzz_axis": "along c (towards a neighbouring Mg)", "isotope": "191Ir", "quadrupole_coupling_size_MHz": 1044, "highest_NQR_line_MHz": 522}}}, "structure": {"cell": {"a": 5.576, "c": 5.354}, "sites": [["Ca", "1a", 0, 0, 0], ["La", "2e", 0, 0.5, 0.5], ["Mg", "1c", 0.5, 0.5, 0], ["Ir", "1d", 0.5, 0.5, 0.5]], "relaxed_in": "r²SCAN", "starting_structure": "a calculated one from the Alexandria database"}, "ground_state": {"method": "r²SCAN", "program": "dft", "energy_above_hull_meV_per_atom": 90, "magnetic_order": "none"}, "notes_on_the_results": {"notes": ["By Löwdin's projections in the DFT code, Ir's d orbitals hold 8.23 electrons, and dxy + dx²−y² − (dxz + dyz)/2 − dz² is −0.19, with z along the axis of Vzz. These counts move charge from anions to cations, so they compare only between sites with like neighbours, and to about 0.03 electron. A positive imbalance makes Vzz more positive, but uneven p orbitals, which aren't counted, often outweigh it.", "The gradient at Ir is less sure than the known error says.", "At Ca, La and Mg, a coarser mesh of k-points may change the gradient by up to a quarter, or by 0.04 × 10²¹ V/m² where it is small."]}, "run_times": {"this_property": ["r²SCAN single point with electric field gradients (5 atoms, 2,420 k-points): 37 s on 4 vCPUs (Intel Xeon).", "r²SCAN single point with electric field gradients on a coarser k-mesh as a check (5 atoms, 1,134 k-points): 38 s on 4 vCPUs (Intel Xeon).", "r²SCAN single point (5 atoms, 588 k-points): 10 s on 4 vCPUs (AMD EPYC).", "Together these used 5.7 vCPU-minutes."]}}